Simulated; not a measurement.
{"formula": "SnTe2", "space_group": "I-42d", "property": "effective masses", "method": {"name": "r²SCAN+rVV10 without spin–orbit coupling or phonons, as the bare bands' conductivity masses, averaged over each edge's carriers at 300 K", "program": "The DFT code and BoltzTraP2 26.3.1", "known_error": "In our tests against HSE06 with spin–orbit coupling, r²SCAN's mean masses were 8% off for the electrons of 12 semiconductors and 13% off for the holes of nine, which were mostly too light."}, "notes": ["A carrier's mass is the harmonic mean over directions.", "The distance to the next band is the least at one k-point, among the states within 0.1 eV of the edge.", "Spin–orbit coupling on its heavy atoms can change the masses markedly.", "Coordinates of k are in the reciprocal axes of the conventional cell.", "The remaining notes are on the crystal's structure and ground state.", "Without spin–orbit coupling, a narrow gap in r²SCAN+rVV10 of a compound of Sb, Te, Hg or Tl can be too wide as well as too narrow.", "With spin–orbit coupling a gap in r²SCAN+rVV10 is usually too narrow, so it needn't be nearer the real one than the gap without."], "values": {"electron_mass_mₑ": 0.41, "electron_masses_by_direction_mₑ": {"in the ab plane": 0.36, "along c": 0.56}, "electron_density_of_states_mass_mₑ": 0.61, "effective_density_of_conduction_states_at_300_K_per_cm3": 1.2e+19, "conduction_bottom_at": "near k = (0, 0, 0.89)", "distance_to_the_next_conduction_band_eV": 0.0, "hole_mass_mₑ": 0.54, "hole_masses_by_direction_mₑ": {"in the ab plane": 0.6, "along c": 0.44}, "hole_density_of_states_mass_mₑ": 0.61, "effective_density_of_valence_states_at_300_K_per_cm3": 1.2e+19, "valence_top_at": "Γ", "distance_to_the_next_valence_band_eV": 0.07}, "structure": {"cell": {"a": 6.184, "c": 11.783}, "sites": [["Sn", "4a", 0, 0, 0], ["Te", "8d", 0.2852, 0.25, 0.125]], "relaxed_in": "r²SCAN+rVV10", "starting_structure": "a calculated one from the Open Quantum Materials Database"}, "ground_state": {"method": "r²SCAN+rVV10", "program": "dft", "energy_above_hull_meV_per_atom": 64, "magnetic_order": "none"}, "notes_on_the_results": {"notes": ["The remaining notes are on the crystal's structure and ground state.", "Another structure of this formula, one built by analogy with a form of SnS₂, in space group P6_3mc, lies 21 meV per atom below the crystal."]}, "run_times": {"this_property": ["r²SCAN+rVV10 single point with band energies, 2 runs (6 atoms, 5×5×5 k-mesh): 8 s (bands at 1 k-point) and 11 s (bands at 30 k-points) on 4 vCPUs (Intel Xeon).", "r²SCAN+rVV10 single point with band energies, 5 runs (6 atoms, 5×5×5 k-mesh): from 7 s (bands at 250 k-points) to 19 s (bands at 183 k-points) on 16 vCPUs, summing to 63 s.", "BoltzTraP2, band interpolation and Boltzmann transport (6 atoms, 5 bands, 680 irreducible k-points): 21 s on 4 vCPUs (AMD EPYC).", "Together these used 19 vCPU-minutes."]}}